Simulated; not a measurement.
{"formula": "CaTiO3", "space_group": "I4/mcm", "property": "Seebeck coefficient against doping and temperature", "of": {"carriers": "electrons"}, "method": {"name": "Boltzmann equation at a constant relaxation time, on HSE06's bands with spin–orbit coupling, as our own script fitted them to its levels and r²SCAN's", "program": "The DFT code and BoltzTraP2 26.3.1"}, "notes": ["BoltzTraP2 interpolated the bands from 261 k-points that symmetry leaves distinct, and misses further points near the edges by about 2 meV.", "Each mass is that of one parabolic band with as many electrons and the same conductivity or Seebeck coefficient.", "The values without an axis are for grains of all orientations side by side.", "While one sign of carrier conducts, the coefficient depends on how the relaxation time changes with energy, and not on its length. The second set of values has scattering in proportion to the density of states, which in doped crystals missed measurements by more, nearly always falling short, and sometimes had the wrong sign.", "Doping only moves the Fermi level in the static crystal's bands, which is crude at 10²¹ per cm³. Phonon drag and polarons are left out, and whether the crystal can be so doped or so heated isn't calculated.", "The remaining notes are on the crystal's structure and ground state.", "The gap in r²SCAN is typically 20 to 30% too narrow, by our tests."], "caution": "Some of these results are doubtful; see the notes after them.", "values": {"net_doping_per_cm3": [1e+18, 1e+19, 1e+20, 1e+21], "seebeck_coefficient_microvolt_per_K": {"300 K": [-651, -453, -258, -82], "600 K": [-725, -527, -329, -141], "900 K": [-769, -570, -373, -180]}, "seebeck_coefficient_with_scattering_by_density_of_states_microvolt_per_K": {"300 K": [-605, -408, -222, -66], "600 K": [-694, -496, -300, -116], "900 K": [-738, -540, -343, -153]}, "seebeck_coefficient_by_axis_microvolt_per_K": {"a": {"300 K": [-653, -455, -259, -86], "600 K": [-732, -534, -336, -150], "900 K": [-779, -580, -383, -191]}, "c": {"300 K": [-650, -452, -256, -78], "600 K": [-719, -521, -323, -132], "900 K": [-758, -560, -362, -169]}}, "conductivity_over_relaxation_time_1e18_per_ohm_m_s": {"300 K": [0.034, 0.34, 3.4, 34], "600 K": [0.034, 0.34, 3.4, 33], "900 K": [0.033, 0.33, 3.2, 32]}, "conductivity_over_relaxation_time_by_axis_1e18_per_ohm_m_s": {"a": {"300 K": [0.024, 0.24, 2.5, 24], "600 K": [0.025, 0.25, 2.5, 25], "900 K": [0.025, 0.25, 2.5, 25]}, "c": {"300 K": [0.054, 0.54, 5.4, 52], "600 K": [0.051, 0.51, 5.1, 48], "900 K": [0.048, 0.48, 4.8, 45]}}, "fermi_level_above_the_conduction_band_bottom_eV": {"300 K": [-0.12, -0.06, 0.0, 0.11], "600 K": [-0.31, -0.19, -0.06, 0.1], "900 K": [-0.51, -0.33, -0.15, 0.07]}, "conductivity_mass_in_electron_masses": {"300 K": [0.82, 0.82, 0.82, 0.84], "600 K": [0.84, 0.84, 0.84, 0.86], "900 K": [0.87, 0.87, 0.87, 0.89]}, "seebeck_mass_in_electron_masses": {"300 K": [3.4, 3.4, 3.4, 2.9], "600 K": [3.0, 3.0, 3.0, 2.8], "900 K": [2.8, 2.8, 2.8, 2.7]}, "highest_power_factor_over_relaxation_time_1e10_W_per_m_K2_s": {"300 K": 29, "600 K": 66, "900 K": 100}, "doping_at_that_power_factor_per_cm3": {"300 K": 3e+20, "600 K": 8e+20, "900 K": 1e+21}, "seebeck_coefficient_at_that_power_factor_microvolt_per_K": {"300 K": -158, "600 K": -155, "900 K": -180}, "gap_of_these_bands_eV": 3.83}, "structure": {"cell": {"a": 5.362, "c": 7.778}, "sites": [["Ca", "4b", 0, 0.5, 0.25], ["Ti", "4c", 0, 0, 0], ["O", "4a", 0, 0, 0.25], ["O", "8h", 0.1914, 0.6914, 0]], "relaxed_in": "r²SCAN", "starting_structure": "a calculated one from the Materials Project"}, "ground_state": {"method": "r²SCAN", "program": "dft", "energy_above_hull_meV_per_atom": 18, "magnetic_order": "none"}, "notes_on_the_results": {"notes": ["The bands are r²SCAN's, corrected by a fit to HSE06's own levels at 42 k-points. Near the edges the fit misses a point that is left out of it by about 2 meV, on average.", "The bands have a gap of 3.83 eV, against a gap of 2.73 eV in r²SCAN with spin–orbit coupling.", "Within 0.3 eV of their bottom, the conduction bands have minima at Γ (one valley), at Γ (one valley, 0.02 eV higher) and at Γ (one valley, 0.14 eV higher).", "The highest power factor is sought among the dopings of 10¹⁷ to 10²¹ per cm³ that give the coefficient the carriers' own sign, and leave the Fermi level within 0.5 eV of the gap. At 900 K it is still rising at one of those limits.", "The remaining notes are on the crystal's structure and ground state.", "The crystal lies 18 meV per atom above another structure of this formula, a measured one (COD 1567488) in space group Pnma."], "on_the_method": {"known_error": "In our only tests with gaps over 1 eV in r²SCAN, on three oxides and TiCoSb, whose gaps reach 2.2 eV, it fell short of all 14 measured coefficients, typically by a third."}}, "run_times": {"this_property": ["r²SCAN+SOC single point with band energies, 3 runs (10 atoms, 75 k-points): from 8 s (bands at 40 k-points) to 16 s (bands at 124 k-points) on 16 vCPUs (AMD EPYC), summing to 37 s.", "r²SCAN+SOC single point with band energies, 2 runs (10 atoms, 75 k-points): 8 s (bands at 12 k-points) and 11 s (bands at 11 k-points) on 4 vCPUs (AMD EPYC).", "Gaussian-process model of a hybrid's correction to the bands, 3 runs: 1 to 2 s each on 4 vCPUs (AMD EPYC), summing to 5 s.", "HSE06+SOC single point with band energies, 2 runs (10 atoms, 75 k-points, light settings): 57 s (bands at 12 k-points) and 61 s (bands at 18 k-points) on 16 vCPUs (AMD EPYC).", "BoltzTraP2, band interpolation and Boltzmann transport (10 atoms, 11 bands, 261 irreducible k-points): 7 s on 4 vCPUs (AMD EPYC).", "BoltzTraP2, band interpolation and search for valleys (10 atoms, 11 bands, 261 irreducible k-points): 4 s on 4 vCPUs (AMD EPYC).", "Together these used 44 vCPU-minutes."]}}